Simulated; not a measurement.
{"formula": "NaLiAc2Te4", "space_group": "P2/m", "property": "spin–orbit splittings at the band edges", "method": {"name": "r²SCAN with spin–orbit coupling", "program": "dft", "known_error": "In our tests on 11 semiconductors with no atom heavier than tellurium, r²SCAN's split-off energies were typically 5% under the measured ones (in Carrier and Wei, arXiv:cond-mat/0403409), while its gaps are usually too narrow, and its spin splittings have had only one test against measurement (Sakano et al., arXiv:1205.3005)."}, "notes": ["The bands, and so the gap, were made self-consistent with spin–orbit coupling, with no atom moved.", "The crystal has an inversion, which with time reversal keeps every level twofold, so no band's spins are split.", "Coordinates of k are in the reciprocal axes of the conventional cell.", "The remaining notes are on the crystal's structure and ground state.", "The gap in r²SCAN+rVV10 is typically 20 to 30% too narrow, by our tests.", "With spin–orbit coupling a gap in r²SCAN+rVV10 is usually too narrow, so it needn't be nearer the real one than the gap without."], "values": {"r²SCAN_gap_without_the_coupling_eV": 1.79, "r²SCAN_gap_with_the_coupling_eV": 1.6, "valence_top_at": "Γ", "conduction_bottom_at": "zone-boundary point k = (0.5, 0.5, −0.5)", "valence_spin_splitting_meV": 0, "valence_spin_splitting_coefficient_α_eV_Å": 0, "conduction_spin_splitting_meV": 0, "conduction_spin_splitting_coefficient_α_eV_Å": 0}, "structure": {"cell": {"a": 7.768, "b": 4.715, "c": 8.166, "beta": 110.51}, "sites": [["Na", "1a", 0, 0, 0], ["Li", "1f", 0, 0.5, 0.5], ["Ac", "1e", 0.5, 0.5, 0], ["Ac", "1g", 0.5, 0, 0.5], ["Te", "2m", 0.2372, 0, 0.7429], ["Te", "2n", 0.2396, 0.5, 0.2494]], "relaxed_in": "r²SCAN+rVV10", "starting_structure": "a calculated one from the Alexandria database"}, "ground_state": {"method": "r²SCAN+rVV10", "program": "dft", "energy_above_hull_meV_per_atom": 45, "magnetic_order": "none"}, "notes_on_the_results": {"notes": ["Without the coupling, the valence edge at Γ has three levels within 242 meV. With it, the second pair of levels there lies 166 meV lower than the first, and the third 716 meV lower. The closest fit to one threefold level has a split-off energy of 606 meV. That doesn't count as a value, since without the coupling another level lies 549 meV lower, and the coupling here may be strong enough to mingle the two.", "Without the coupling, the conduction edge isn't a threefold level that lies clear of the other bands, so it gets no split-off energy."]}, "run_times": {"this_property": ["r²SCAN single point, 2 runs (8 atoms): 17 s (36 k-points) and 46 s (140 k-points) on 4 vCPUs (Intel Xeon).", "r²SCAN single point with band energies (8 atoms, 36 k-points, bands at 96 k-points): 16 s on 16 vCPUs (Intel Xeon).", "r²SCAN single point with band energies (8 atoms, 36 k-points, bands at 21 k-points): 37 s on 4 vCPUs (Intel Xeon).", "r²SCAN+SOC single point with band energies (8 atoms, 36 k-points, with a search for the band edges over many further k-points): 4.3 min on 16 vCPUs (Intel Xeon).", "Together these used 80 vCPU-minutes."]}}